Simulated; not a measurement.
{"formula": "Na2PdSeS", "space_group": "Cmc2_1", "property": "effective masses", "method": {"name": "r²SCAN without spin–orbit coupling or phonons, as the bare bands' conductivity masses, averaged over each edge's carriers at 300 K", "program": "The DFT code and BoltzTraP2 26.3.1"}, "notes": ["A carrier's mass is the harmonic mean over directions.", "The distance to the next band is the least at one k-point, among the states within 0.1 eV of the edge.", "Coordinates of k are in the reciprocal axes of the conventional cell."], "caution": "Some of these results are doubtful; see the notes after them.", "values": {"electron_mass_mₑ": 0.63, "electron_masses_by_direction_mₑ": {"along a": 0.27, "along c": 1.2, "along b": 5.3}, "electron_density_of_states_mass_mₑ": 2.0, "effective_density_of_conduction_states_at_300_K_per_cm3": 7.1e+19, "conduction_bottom_at": "near k = (0.25, 0, 0.03)", "distance_to_the_next_conduction_band_eV": 0.25, "hole_mass_mₑ": 2.0, "hole_masses_by_direction_mₑ": {"along a": 1.6, "along c": 1.7, "along b": 3.2}, "hole_density_of_states_mass_mₑ": 2.2, "effective_density_of_valence_states_at_300_K_per_cm3": 8.2e+19, "valence_top_at": "zone-boundary point k = (0, 1, 0)", "distance_to_the_next_valence_band_eV": 0.03}, "structure": {"cell": {"a": 3.615, "b": 10.464, "c": 11.253}, "sites": [["Na", "4a", 0, 0.0723, 0], ["Na", "4a", 0, 0.3242, 0.2073], ["Pd", "4a", 0, 0.3625, 0.8863], ["Se", "4a", 0, 0.0486, 0.2619], ["S", "4a", 0, 0.2178, 0.5025]], "relaxed_in": "r²SCAN", "starting_structure": "a calculated one, made by putting other elements into a structure from the Materials Project or the Crystallography Open Database and relaxing it with the learned potential PET-OMat"}, "ground_state": {"method": "r²SCAN", "program": "dft", "energy_above_hull_meV_per_atom": 5, "magnetic_order": "none"}, "notes_on_the_results": {"notes": ["The gap of these bands, 1.04 eV, is well under HSE06's with spin–orbit coupling, 1.75, so a light band's mass is probably too light.", "The remaining notes are on the crystal's structure and ground state.", "At its size, the gap in r²SCAN is typically 20 to 40% too narrow, by our tests, and can be under half the real one."], "on_the_method": {"known_error": "These bands' gap is far from HSE06's, which our tests don't cover, and a light band's mass can then be off by a factor of two or more."}}, "run_times": {"this_property": ["r²SCAN single point with band energies, 2 runs (10 atoms, 48 k-points): 17 s (bands at 1 k-point) and 27 s (bands at 60 k-points) on 4 vCPUs (Intel Xeon).", "r²SCAN single point with band energies, 4 runs (10 atoms, 48 k-points): from 11 s (bands at 320 k-points) to 41 s (bands at 283 k-points) on 16 vCPUs, summing to 89 s.", "BoltzTraP2, band interpolation and Boltzmann transport (10 atoms, 4 bands, 558 irreducible k-points): 6 s on 4 vCPUs (AMD EPYC).", "Together these used 27 vCPU-minutes."]}}